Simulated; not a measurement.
{"formula": "Hf3Zr4Co2", "space_group": "C2/m", "property": "Bader charges", "method": {"name": "r²SCAN, with Bader's analysis of the density", "program": "our DFT code", "known_error": "In our tests on over 100 crystals, our DFT code's and VASP's mean charges of an element differed by 0.01 e in the median, and by about 0.3 e at most, in perchlorates, where our DFT code's match a calculation with all the electrons."}, "notes": ["Sites are numbered by element in the order of the structure's list, and are given only where an element's atoms differ by 0.05 e or more.", "A Bader charge is not an oxidation state: in a salt it's usually smaller, and in an alloy it also counts how the atoms share the space.", "Our own script averages the atoms' charges, and gives any maximum of the density on a bond between two like atoms of a non-metal or metalloid to those atoms.", "Electrons between the atoms, as in an electride, count as an atom's unless the density has a maximum there.", "The values leave out spin–orbit coupling.", "The remaining notes are on the crystal's structure and ground state.", "r²SCAN puts the magnetic metals Cr, Fe and Co too low in energy beside many of their compounds, so one that has been made can seem unstable, most of all where that element is among its competing phases."], "structure": {"cell": {"a": 16.157, "b": 3.214, "c": 7.982, "beta": 116.86}, "sites": [["Hf", "2a", 0, 0, 0], ["Hf", "4i", 0.0761, 0, 0.694], ["Zr", "4i", 0.2353, 0, 0.1747], ["Zr", "4i", 0.3844, 0, 0.6182], ["Co", "4i", 0.386, 0, 0.0365]], "relaxed_in": "r²SCAN", "starting_structure": "a calculated one from the Alexandria database"}, "values": {"mean_charges_e": {"Hf": 0.54, "Zr": 0.6, "Co": -2.01}, "charges_of_unlike_sites_e": {"Hf1": 0.94, "Hf2": 0.33, "Zr1": 0.77, "Zr2": 0.44}, "mean_basin_volumes_Å3": {"Hf": 19.4, "Zr": 21.6, "Co": 20.2}}, "ground_state": {"method": "r²SCAN", "program": "our DFT code", "energy_above_hull_meV_per_atom": 135, "magnetic_order": "none"}, "run_times": {"this_property": ["Our DFT code, r²SCAN single point with Bader charges (9 atoms, 450 k-points): 31 s on 16 vCPUs (Intel Xeon)."]}}